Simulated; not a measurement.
{"formula": "Rb3CmBr6", "space_group": "P2_1/c", "property": "electric field gradients and quadrupole couplings", "method": {"name": "r²SCAN+rVV10", "program": "dft", "known_error": "In our tests on 74 crystals, none a known magnet or with a U, 83 quadrupole couplings lay typically 10% from the measured ones, but small ones can be far off, and in four salts with nearly degenerate d orbitals Fe's Mössbauer splittings were mostly 1.6 to 3 times too large."}, "notes": ["The gradients are for atoms at rest. Vzz is the tensor's principal value of largest size. A coupling is the size of eQVzz/h, for the isotope's tabulated quadrupole moment Q (Stone, IAEA, INDC(NDS)-0833, 2021). A site's number counts its element's sites in the structure's order.", "Spin–orbit coupling is left out, which can move the gradients at and beside Cm. In our tests it moved some heavy elements' by next to nothing, and Bi's in Bi₂Se₃ by over half.", "The gradients are those of the magnetic state, whose order, uneven filling of the orbitals or slight distortion can give a site a gradient or an asymmetry that the structure's symmetry forbids. Where it makes a site's atoms differ, the largest is given. An NQR line leaves out the hyperfine field of that order, which would split it.", "The remaining notes are on the crystal's structure and ground state.", "Nearly all the compounds of Cm from which the hull is built are copies of like elements' compounds, so a missing competing phase is likelier than usual.", "The gap of a halide in r²SCAN+rVV10 is typically 25 to 35% too narrow, by our tests.", "With spin–orbit coupling a gap in r²SCAN+rVV10 is usually too narrow, so it needn't be nearer the real one than the gap without.", "r²SCAN+rVV10 can choose the wrong magnetic order, or give one to a crystal that really has none."], "caution": "Some of these results are doubtful; see the notes after them.", "structure": {"cell": {"a": 7.812, "b": 8.693, "c": 13.459, "beta": 122.51}, "sites": [["Rb", "2a", 0, 0, 0], ["Rb", "4e", 0.2067, 0.0899, 0.7457], ["Cm", "2d", 0.5, 0, 0.5], ["Br", "4e", 0.1457, 0.1673, 0.447], ["Br", "4e", 0.272, 0.7187, 0.4259], ["Br", "4e", 0.4052, 0.056, 0.2671]], "relaxed_in": "r²SCAN+rVV10", "starting_structure": "a guess, made by putting other elements into another crystal's structure, with its cell estimated from like compounds, by learned potentials and a fit to DFT's volumes"}, "values": {"sites": {"Rb1": {"Vzz_1e21_V_per_m2": 1.94, "asymmetry": 0.5, "isotope": "87Rb", "quadrupole_coupling_size_MHz": 6.27, "highest_NQR_line_MHz": 3.26}, "Rb2": {"Vzz_1e21_V_per_m2": 2.04, "asymmetry": 0.97, "isotope": "87Rb", "quadrupole_coupling_size_MHz": 6.58, "highest_NQR_line_MHz": 3.77}, "Cm": {"Vzz_1e21_V_per_m2": null}, "Br1": {"Vzz_1e21_V_per_m2": 6.57, "asymmetry": 0.33, "Vzz_axis": "towards a neighbouring Cm", "isotope": "79Br", "quadrupole_coupling_size_MHz": 49.0, "highest_NQR_line_MHz": 25.0}, "Br2": {"Vzz_1e21_V_per_m2": 8.57, "asymmetry": 0.45, "Vzz_axis": "towards a neighbouring Cm", "isotope": "79Br", "quadrupole_coupling_size_MHz": 63.9, "highest_NQR_line_MHz": 33.0}, "Br3": {"Vzz_1e21_V_per_m2": 6.86, "asymmetry": 0.47, "Vzz_axis": "towards a neighbouring Cm", "isotope": "79Br", "quadrupole_coupling_size_MHz": 51.2, "highest_NQR_line_MHz": 26.5}}}, "ground_state": {"method": "r²SCAN+rVV10", "program": "dft", "energy_above_hull_meV_per_atom": 30, "magnetic_order": "ferromagnetic", "kind_of_order_is_decided_in_this_method": false}, "notes_on_the_results": {"notes": ["In 10²¹ V/m², Vzz comes out as +4.14 (asymmetry 0.75) at Cm. That isn't given as a value, since the f shell may be partly filled, and this calculation can't be relied on for which of its orbitals are filled.", "By Löwdin's projections, Br1's p orbital along the axis of Vzz holds 1.80 electrons, and the two across it 1.89 each on average; Br2's p orbital along the axis of Vzz holds 1.79 electrons, and the two across it 1.89 each on average; Br3's p orbital along the axis of Vzz holds 1.80 electrons, and the two across it 1.89 each on average. These counts move charge from anions to cations, so they compare only between sites with like neighbours, and to about 0.03 electron. In our tests an imbalance of under 0.2 electron followed the gradient poorly.", "Where the asymmetry is near 1, Vzz's sign and axis say little.", "The remaining notes are on the crystal's structure and ground state.", "The magnetic order is undecided, since the lowest states are too close to rank with confidence. The spins lie 7.8 Å or more apart and hardly couple, so they would be paramagnetic at all but the lowest temperatures.", "The gap depends on the order: in r²SCAN+rVV10 and on the same k-points, another state, with opposed spins and no net moment, has a gap that is 0.09 eV wider."]}, "run_times": {"this_property": ["r²SCAN+rVV10 single point with electric field gradients (20 atoms, 60 k-points, spin-polarised): 2.3 min on 16 vCPUs (Intel Xeon).", "r²SCAN+rVV10 single point (20 atoms, 60 k-points, spin-polarised): 1.8 min on 16 vCPUs (Intel Xeon).", "Together these used 65 vCPU-minutes."]}}